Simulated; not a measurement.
{"formula": "Ca4PrO(BO3)3", "space_group": "Cm", "property": "relaxed structure and formation energy", "method": {"name": "r²SCAN", "program": "our DFT code", "known_error": "On compounds of trivalent lanthanides with 4f in the core in our tests, it missed measured volumes by 1.5% and five formation enthalpies by 0.1 eV per atom on average. Its competing phases and elements may have used one too. Put on one zero, their energies agreed within 0.13 meV per atom in nine of ten, but about one magnetic run in fifty ended in another state."}, "notes": ["A learned potential took the relaxation's first steps, and DFT finished it. No distortion of lower symmetry was looked for, except any that an order of spins or orbitals brings, so the crystal may be unstable against one.", "The hull is built from a list of measured and predicted phases of these elements, in the same method. Most of those were relaxed by a learned potential and then loosely by DFT, which in a few left the potential's cell as it was.", "A label such as Ca1 counts that element's sites, in the structure's order.", "Our list of phases has no other structure of this formula, so none was compared.", "Pr is calculated as trivalent, with its 4f electrons held in the core, so their moment and levels are left out. Its PAW file is pslibrary's, regenerated with an added f projector that was set by agreement with VASP.", "Holding 4f in the core leaves false steps in formation energy from one lanthanide to the next. In our tests against measurement, and relative to La₂O₃, the sesquioxides in plain r²SCAN are bound too weakly by 0.4 eV for each Pr, 0.25 for Nd and 0.1 for Sm, and too strongly by up to 0.1 for Tb to Er and 0.2 for Tm. Gd's and Lu's, with 4f in the valence, are 0.15 and 0.2 too weak on that scale. The steps are smaller in alloys. The energy above the hull mostly cancels these steps. A frozen 4f shell overstates the lanthanides' contraction. In our r²SCAN tests against measured cells, insulators' volumes were typically 2% too large with Pr or Nd and 1 to 2% too small with Dy to Tm, against 0.5% too large with Y, La or Lu. Pr's filled 4f level can really lie above the anions' bands, and narrow the gap greatly. Pr₂O₃'s measured optical gap is 3.9 eV (quoted by Boust et al., arXiv:2110.00400), while in our test HSE06 gave 5.3 with Pr's 4f shell frozen.", "The gap in r²SCAN is usually too narrow, unless a real 4f level lies inside it."], "values": {"formation_energy_eV_per_atom": -3.197, "energy_above_hull_meV_per_atom": 0, "band_gap_eV": 4.99, "gap_is_direct": true, "least_direct_gap_eV": 4.99, "density_g_per_cm3": 3.55, "volume_Å3_per_atom": 12.83, "magnetic_order_without_4f_moments": "none", "dimensions_of_bonding": 3, "is_polar": true, "nearest_neighbours_Å": {"B–O": 1.37, "Ca–O": 2.29, "Pr–O": 2.31}, "neighbours": {"Ca1": "6 O at 2.29 to 2.41 Å [CaO₆ octahedron, angles 80 to 100°]", "Ca2": "8 O (6 at 2.32 to 2.58 and 2 at 2.95 Å)", "Pr": "6 O at 2.31 to 2.52 Å [PrO₆ octahedron, angles 74 to 105°; 2 more O at 3.13 Å]", "B1 and B2": "3 O at 1.37 to 1.39 Å", "O1": "2 Ca at 2.29 Å and 2 Pr at 2.31 and 2.32 Å", "O2": "1 B at 1.38 Å, 2 Pr at 2.43 and 2.52 Å and 2 Ca at 2.95 Å", "O3 and O4": "1 B at 1.38 Å and 3 Ca at 2.32 to 2.52 Å", "O5": "1 B at 1.37 Å and 4 Ca (3 at 2.33 to 2.58 and 1 at 2.95 Å)", "O6": "1 B at 1.39 Å, 2 Ca at 2.34 and 2.35 Å and 1 Pr at 2.48 Å"}, "shortest_distances_of_other_pairs_Å": {"Ca–B": 2.75, "Ca–Ca": 3.57, "Pr–Pr": 3.62, "Ca–Pr": 3.81}, "lowest_mixture_of_other_formulas": [{"formula": "Ca3(BO3)2", "space_group": "R-3c", "share_of_atoms": 0.815, "formation_energy_eV_per_atom": -3.146, "structure_is_from": "the Materials Project"}, {"formula": "Pr2O3", "space_group": "Ia-3", "share_of_atoms": 0.093, "formation_energy_eV_per_atom": -3.548, "structure_is_from": "the Materials Project"}, {"formula": "PrBO3", "space_group": "Pnma", "share_of_atoms": 0.093, "formation_energy_eV_per_atom": -3.277, "structure_is_from": "the Materials Project"}], "energy_above_that_mixture_meV_per_atom": -1}, "measured": ["Measured at an unlisted temperature: a = 8.177 Å, b = 16.157 Å, c = 3.629 Å and β = 101.40° (Yu et al., CrystEngComm, 2013; COD 7209847). The relaxed volume is 1.8% smaller. In the measured cell, the relaxed fractional coordinates put every atom within 0.06 Å of its measured place.", "Measured: volume 13.05 Å³/atom (296 K, diffraction)."], "structure": {"cell": {"a": 8.139, "b": 16.001, "c": 3.617, "beta": 101.4}, "sites": [["Ca", "4b", 0, 0.1139, 0], ["Ca", "4b", 0.1275, 0.3184, 0.336], ["Pr", "2a", 0.3548, 0, 0.6662], ["B", "2a", 0.7399, 0, 0.3753], ["B", "4b", 0.3122, 0.1953, 0.7572], ["O", "2a", 0.1744, 0, 0.0841], ["O", "2a", 0.5671, 0, 0.277], ["O", "4b", 0.1587, 0.8308, 0.5583], ["O", "4b", 0.325, 0.4251, 0.4242], ["O", "4b", 0.3237, 0.27, 0.9473], ["O", "4b", 0.4537, 0.1467, 0.7606]], "relaxed_in": "r²SCAN", "before_relaxation": {"source": "a measured one from the Crystallography Open Database", "space_group": "Cm", "cell": {"a": 8.177, "b": 16.157, "c": 3.629, "beta": 101.4}, "sites": [["Ca", "4b", 0, 0.1137, 0], ["Ca", "4b", 0.1243, 0.3187, 0.3302], ["Pr", "2a", 0.3552, 0, 0.6677], ["B", "2a", 0.7386, 0, 0.3763], ["B", "4b", 0.3105, 0.1943, 0.755], ["O", "2a", 0.1802, 0, 0.0821], ["O", "2a", 0.5646, 0, 0.2779], ["O", "4b", 0.1572, 0.8301, 0.5591], ["O", "4b", 0.3236, 0.4261, 0.4243], ["O", "4b", 0.3249, 0.2696, 0.948], ["O", "4b", 0.4513, 0.1459, 0.7547]]}}, "notes_on_the_results": {"notes": ["Through its 6 O, Ca1 shares edges with 5 Ca, and corners with 2 Ca (Ca–O–Ca 105 to 122°), 2 Pr and 5 B. Through its 8 O, Ca2 shares edges with 5 Ca, 2 Pr and 3 B, and corners with 6 Ca and 2 B. Through its 6 O, Pr shares edges with 4 Ca and 2 Pr, and corners with 4 Ca and 4 B. Through its 3 O, B1 shares edges with 2 Ca, and corners with 4 Ca and 2 Pr. Through its 3 O, B2 shares edges with 2 Ca, and corners with 5 Ca and 1 Pr.", "The formation energy is relative to fcc Ca, double hcp Pr, α-rhombohedral B and O₂ molecules.", "The relaxed crystal is itself among the listed phases, and the Materials Project or the COD lists a sample in its space group.", "No moments survive from a start with parallel spins.", "The band gap is direct, at Γ."]}, "run_times": {"relaxation_and_ground_state": ["The learned potential PET-OMat, first guess at the structure, which DFT may not use (18 atoms): 13 s on 4 vCPUs (AMD EPYC).", "Our DFT code, r²SCAN single point (18 atoms, 48 k-points, spin-polarised): 22 s on 4 vCPUs (AMD EPYC).", "Our DFT code, r²SCAN single point (18 atoms, 192 k-points): 12 s on 16 vCPUs (AMD EPYC).", "Our DFT code, r²SCAN relaxation (18 atoms, 48 k-points, 6 steps): 11 s on 16 vCPUs (AMD EPYC).", "Our DFT code, r²SCAN single point with band energies (18 atoms, 48 k-points, bands at 94 k-points): 18 s on 16 vCPUs (AMD EPYC).", "Our DFT code, r²SCAN single point with band energies (18 atoms, 48 k-points, bands at 20 k-points): 15 s on 4 vCPUs (AMD EPYC).", "Together these used 14 vCPU-minutes."]}}